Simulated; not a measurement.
{"formula": "PdVSe5", "space_group": "Cmcm", "property": "optical response and colour of a metal", "method": {"name": "r²SCAN+rVV10", "program": "dft", "known_error": "In our tests on 21 metals, its reflectance near 633 nm missed the measured one by 4 percentage points in the median, but by 19 to 28 in copper, TiN and AuAl₂, and in an earlier test by 38 in VN."}, "notes": ["The spectrum is that of independent particles, without local fields or spin–orbit coupling. The free electrons' damping isn't calculated, but taken as 0.1 eV. The transitions between bands are smeared by 0.1 eV, and their lifetimes, which would smooth peaks and dips, are left out.", "A reflectance is a flat surface's at normal incidence, and the colour is that of its mirror reflection in daylight. They and ε are means over polarisations. The film is free-standing and has that mean ε, and the sunlight is AM1.5G. The sphere is far smaller than the wavelength, and a value for a range is a mean over photon energy. The dip is the lowest clear local minimum from 390 to 750 nm, and its place is only rough.", "Local fields would change ε most for light polarised perpendicular to its layers.", "The lowest plasmon is taken as the first energy at which ε₁ rises through zero with an ε₂ under 2, or under 5 if that zero is sharp. The strongest peak of energy loss can lie far higher."], "values": {"unscreened_plasma_energy_of_free_electrons_eV": 3.69, "least_unscreened_plasma_energy_over_polarisations_eV": 0.58, "polarisation_of_plasmon_and_onset": "along a", "lowest_plasmon_eV": 6.45, "interband_onset_eV": null, "reflectance_percent": {"450 nm": 46, "550 nm": 47, "633 nm": 50, "650 nm": 51}, "permittivity_at_633_nm": {"ε1": 1.5, "ε2": 15}, "dip_in_reflectance": {"wavelength_nm": 500, "reflectance_percent": 45}, "interband_ε2": {"0.5 eV": 60, "0.75 eV": 18, "1 eV": 18, "1.25 eV": 17, "1.5 eV": 16, "2 eV": 15, "3 eV": 13, "5 eV": 5.0}, "colour_CIELAB": {"L*": 74, "a*": 2, "b*": 2, "C*": 3}, "sunlight_absorbed_by_an_opaque_piece_percent": 48, "daylight_through_a_10_nm_film_percent": 33, "width_of_hyperbolic_range_eV": 0.79, "absorption_of_a_small_sphere_in_water_um2_per_um3": {"400 to 700 nm": 15, "700 to 1350 nm": 5.3}, "mean_interband_ε2_from_800_to_2500_nm": 21}, "structure": {"cell": {"a": 3.366, "b": 12.386, "c": 14.233}, "sites": [["Pd", "4a", 0, 0, 0], ["V", "4c", 0, 0.4896, 0.25], ["Se", "4c", 0, 0.8388, 0.25], ["Se", "8f", 0, 0.0979, 0.1545], ["Se", "8f", 0, 0.3874, 0.0873]], "relaxed_in": "r²SCAN+rVV10", "starting_structure": "a guess, made by putting other elements into a known structure and scaling its cell"}, "ground_state": {"method": "r²SCAN+rVV10", "program": "dft", "energy_above_hull_meV_per_atom": 69, "magnetic_order": "none"}, "notes_on_the_results": {"notes": ["The free electrons' plasma energy is 3.69 eV (4.8 along a, 0.6 along b and 4.2 along c). The plasmon is given for light polarised along a, where the crystal conducts best. That polarisation's ε₁ first rises through zero at 1.32 eV, but with an ε₂ of 22 that is too damped to count as a plasmon. The lowest zero that is sharp, or has little loss, is the plasmon at 6.45 eV. By axis, the lowest plasmons are: 6.45 eV (a zero at 1.32 eV is too damped) along a, none under 8 eV (a zero at 4.05 eV is too damped) along b and none under 8 eV (a zero at 2.89 eV is too damped) along c.", "For light polarised along a, the ε₂ of the transitions between bands is already over 1 at 0.3 eV, the lowest energy that is looked at, so no onset is given. A clear window, in which it stays under 1 just above the plasmon, is looked for only where the plasmon lies under 5 eV.", "At 633 nm, by axis, ε is 0.54 + 22i along a, 11 + 8.8i along b and −7.2 + 16i along c. Depending on the polarisation, it reflects 54% along a, 36% along b and 61% along c, a contrast of 24 points by the unrounded values.", "The absorption of a small sphere of it in water has no strong, clear peak between 0.5 and 5 eV, but rises to 104 μm² per μm³ by 5 eV. The sphere's plasmon needs ε₁ near −3.5 and a small ε₂.", "From 0.3 eV, the lowest energy that is looked at, to 1.09 eV the crystal is hyperbolic: ε₁ is negative for one polarisation and positive for another, and in both larger in size than ε₂. The loss matters least at 0.46 eV, where ε is −93 + 36i along a, 16 + 6.4i along b and −134 + 216i along c. Its upper end is set by the negative ε₁, and just beyond it ε is −20 + 21i along c."]}, "run_times": {"this_property": ["r²SCAN+rVV10 single point with independent-particle optics (14 atoms, 324 k-points, 217 bands, k·p interpolation between the k-points): 96 s on 16 vCPUs (Intel Xeon)."]}}